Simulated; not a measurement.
{"formula": "LaCo5P3", "space_group": "Cmcm", "property": "relaxed structure and formation energy", "method": {"name": "r²SCAN", "program": "dft", "known_error": "On magnetic metals in our tests, it missed measured formation enthalpies by 0.08 eV per atom and volumes by 2% on average. Its competing phases and elements may have used any of our builds. Put on one zero, their energies agreed within 0.13 meV per atom in nine of ten, but about one magnetic run in fifty ended in another state."}, "notes": ["A learned potential took the relaxation's first steps, and DFT finished it. No distortion of lower symmetry was looked for, except any that an order of spins or orbitals brings, so the crystal may be unstable against one.", "The hull is built from a list of measured and predicted phases of these elements, in the same method. Most of those were relaxed by a learned potential and then loosely by DFT, which in a few left the potential's cell as it was.", "In our tests the cohesive energies of 22 transition metals missed by 0.4 eV per atom on average, and a compound carries its elements' errors in proportion.", "The states at the Fermi level are averaged over about 0.1 eV.", "A label such as Co1 counts that element's sites, in the structure's order.", "The formation energy is relative to double hcp La, ferromagnetic fcc Co (lower in r²SCAN than its usual form) and black P (measured enthalpies usually start from red P or else from white P, which lies higher).", "r²SCAN puts the magnetic metals Cr, Fe and Co too low in energy beside many of their compounds, so one that has been made can seem unstable, most of all where that element is among its competing phases. In our tests, the formation energies of CoSb, Co₂P, Zr₂Co, HfCo₂, FeGe, FeSi and Cr₃Si lay about 0.1 to 0.2 eV per atom above measured ones, but those of Pt's alloys with Cr or Fe (CrPt₃, FePt, FePt₃ and Fe₃Pt) lay about as far below.", "r²SCAN can give a metal moments that are too large, or that the real one lacks, and can choose the wrong order."], "caution": "Some of these results are doubtful; see the notes after them.", "values": {"formation_energy_eV_per_atom": -0.718, "energy_above_hull_meV_per_atom": 0, "cohesive_energy_eV_per_atom": 4.91, "band_gap_eV": 0.0, "states_at_fermi_level_per_eV_per_atom": 0.43, "unenhanced_sommerfeld_coefficient_mJ_per_K2_per_mol_of_atoms": 1.01, "density_g_per_cm3": 7.42, "volume_Å3_per_atom": 13.09, "magnetic_order": "ferromagnetic", "kind_of_order_is_decided_in_this_method": true, "net_moment_μB_per_formula_unit": 3.22, "dimensions_of_bonding": 3, "is_polar": false, "nearest_neighbours_Å": {"Co–P": 2.15, "La–P": 3.08}, "neighbours": {"La": "7 P (4 at 3.08, 2 at 3.10 and 1 at 3.23 Å), 14 Co at 3.18 to 3.61 Å and 2 La at 3.62 Å", "Co1": "4 P at 2.30 Å, 6 Co (2 at 2.39 and 4 at 2.53 Å) and 2 La at 3.40 Å", "Co2": "4 P (1 at 2.15, 1 at 2.26 and 2 at 2.33 Å), 5 Co (1 at 2.39, 2 at 2.64 and 2 at 2.66 Å) and 2 La at 3.18 Å [CoP₄ tetrahedron, angles 102 to 123°]", "Co3": "4 P (1 at 2.21, 2 at 2.28 and 1 at 2.32 Å), 5 Co (1 at 2.31, 2 at 2.53 and 2 at 2.64 Å) and 2 La at 3.26 Å", "P1": "6 Co (2 at 2.26 and 4 at 2.28 Å) and 3 La (2 at 3.10 and 1 at 3.23 Å)", "P2": "7 Co at 2.15 to 2.33 Å and 2 La at 3.08 Å"}, "lowest_mixture_of_other_formulas": [{"formula": "LaCo2P2", "space_group": "I4/mmm", "share_of_atoms": 0.556, "formation_energy_eV_per_atom": -1.01, "structure_is_from": "the Materials Project"}, {"formula": "Co2P", "space_group": "Fm-3m", "share_of_atoms": 0.333, "formation_energy_eV_per_atom": -0.455, "structure_is_by_analogy": true}, {"formula": "Co", "share_of_atoms": 0.111}], "energy_above_that_mixture_meV_per_atom": -5}, "measured": ["Measured: density 7.22 g/cm³ (X-ray density, X-ray diffraction)."], "structure": {"cell": {"a": 3.623, "b": 11.489, "c": 11.32}, "sites": [["La", "4c", 0, 0.1638, 0.25], ["Co", "4a", 0, 0, 0], ["Co", "8f", 0, 0.1968, 0.5671], ["Co", "8f", 0, 0.45, 0.1479], ["P", "4c", 0, 0.8826, 0.25], ["P", "8f", 0, 0.3817, 0.535]], "relaxed_in": "r²SCAN", "before_relaxation": {"source": "a calculated one from the Materials Project", "space_group": "Cmcm", "cell": {"a": 3.622, "b": 11.491, "c": 11.315}, "sites": [["La", "4c", 0, 0.1643, 0.25], ["Co", "4a", 0, 0, 0], ["Co", "8f", 0, 0.1966, 0.5671], ["Co", "8f", 0, 0.4503, 0.148], ["P", "4c", 0, 0.8829, 0.25], ["P", "8f", 0, 0.3816, 0.535]]}}, "notes_on_the_results": {"notes": ["Through its 7 P, La shares faces with 2 La, edges with 14 Co, and corners with 4 La and 18 Co. Through its 4 P, Co1 shares edges with 2 La and 8 Co, and corners with 4 La and 8 Co (Co–P–Co 128 to 139°). Through its 4 P, Co2 shares edges with 3 La and 5 Co, and corners with 3 La and 13 Co (Co–P–Co 102 to 139°). Through its 4 P, Co3 shares edges with 3 La and 6 Co, and corners with 4 La and 10 Co (Co–P–Co 105 to 140°).", "The Co₂P in the mixture lies 50 meV per atom below a measured form, which is in space group Pnma (COD 9009202).", "Learned potentials relaxed some other structures of this formula and put them higher, and DFT didn't calculate them, so one may still be lower. The nearest is in space group Pnma, and is estimated to lie about 45 meV per atom higher.", "The relaxed crystal is itself among the listed phases, one from the Materials Project, and the Materials Project or the COD lists a sample in its space group."]}, "run_times": {"relaxation_and_ground_state": ["r²SCAN single point, 8 runs: from 18 s (18 atoms, 48 k-points, spin-polarised) to 1.9 min (36 atoms, 96 k-points, spin-polarised, light settings) on 4 vCPUs, summing to 9.4 min.", "r²SCAN single point, 5 runs (spin-polarised): from 23 s (36 atoms, 96 k-points, light settings) to 67 s (36 atoms, 210 k-points) on 16 vCPUs, summing to 3.1 min.", "r²SCAN single point, 2 runs (spin-polarised): 4 s (18 atoms, 450 k-points) and 5 s (72 atoms, 48 k-points, light settings) on one H100 GPU.", "r²SCAN relaxation, 5 runs (spin-polarised): from 62 s (36 atoms, 90 k-points, 7 steps) to 2.9 min (18 atoms, 180 k-points, 9 steps) on 16 vCPUs, summing to 8.6 min.", "r²SCAN relaxation (18 atoms, 180 k-points, 7 steps): 1.9 min on 4 vCPUs (Intel Xeon Platinum 8259CL).", "r²SCAN relaxation (36 atoms, 90 k-points, spin-polarised, 8 steps): 6 s on one H100 GPU.", "r²SCAN single point, 4 runs (18 atoms, 192 k-points, spin-polarised, light settings): 63 s to 4.2 min each on 16 vCPUs, summing to 12 min.", "r²SCAN single point, 9 runs (spin-polarised, light settings): from 71 s (18 atoms, 192 k-points) to 39 min (36 atoms, 96 k-points) on 4 vCPUs, summing to 2.1 h.", "r²SCAN single point, 3 runs (spin-polarised, light settings): from 58 s (18 atoms, 192 k-points) to 2.4 min (36 atoms, 96 k-points) on one H100 GPU, summing to 5.3 min.", "r²SCAN single point, 2 runs (36 atoms, 96 k-points, spin-polarised, light settings): 4.5 to 5.1 min each on 32 vCPUs.", "r²SCAN single point, with its SCF unconverged, 3 runs (spin-polarised, light settings): from 6.2 min (18 atoms, 192 k-points) to 25 min (36 atoms, 96 k-points) on 4 vCPUs, summing to 40 min.", "r²SCAN single point with band energies (18 atoms, 450 k-points, bands at 181 k-points, spin-polarised): 1.9 min on 4 vCPUs (AMD EPYC 9R45).", "Together these used 24 vCPU-hours and 5.6 min of an H100."]}}